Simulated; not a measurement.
{"material": "amorphous Sc₀.₈Nb₀.₂O₁.₇ on 4H-SiC", "family": "amorphous insulators on GaN and silicon carbide", "design": {"channel": "4H-SiC", "host": "Sc", "guest": "Nb", "share": 0.2, "nitrogen": 0}, "what": "one periodic stack of amorphous Sc₀.₈Nb₀.₂O₁.₇ and 4H-SiC(0001), with two interfaces", "formula": "Nb7Sc29C120H24O73Si120", "method": "Quenched from the melt with the learned potential PET-MAD, and partly relaxed in r²SCAN with the channel's inner planes held. The barriers use this stack's line-up, HSE06 edges for the channel, and dielectric-dependent PBE0 edges for the vibrating glass. The channel is two mirrored halves, whose backs are capped with hydrogen and face each other across a gap.", "check_against_measurements": {"summary": "Barriers for holes were compared with 18 photoemission values from three groups, mostly of simple oxides on GaN. A change of insulator within one group's values was 0.63 eV off, against 1.03 eV for predicting no change, but among the metal oxides alone it was hardly better than predicting no change. Barriers for electrons failed the same check (1.6 eV off, no better than no change), and oxynitrides, the interface's own dipole and the other properties are unchecked.", "properties": {"barrier for holes": {"bar": "missed, with an error in a change of 0.63 eV, where 0.5 was allowed and predicting no change gives 1.03", "least_change_taken_as_resolved": "0.65 eV"}}, "failed": {"barrier for electrons": "an error in a change of 1.63 eV, against a bar of 0.50 and 1.60 for predicting no change"}}, "known_limit": "Against 12 measured cases on GaN and SiC, ten of this method's conduction edges were within about 0.8 eV, as often high as low. MgO's was about 3 eV too low, and that of an oxide of Al and Ti 1.5 eV too high. So a change in the barrier for electrons between insulators was no better than predicting none.", "caveats": ["By our own rule, a cell is partly crystallised if its cations' strongest Bragg peak is over half a perfect crystal's. Glassy ones have 0.15 to 0.4 of it, and some lie between.", "The hybrid's gaps of these glasses can miss those of real films by about 2 eV either way. Silica's is 9.9 eV against a measured 8.9 (Afanas'ev and Stesmans, 2000), and MgO's barriers on GaN are 2.3 eV for holes and 0.1 for electrons, against a measured 1.2 and 2.8 (Supardan and colleagues, 2019)."], "quench_ps": 13.8, "partly_crystallised": false, "strongest_bragg_peak_of_the_cations": 0.402, "barriers_ev": {"electrons": 0.024, "holes": 2.412}, "r2scan_gap_at_one_k_point_ev": 1.642, "largest_force_left_ev_angstrom": 0.113, "structure_from_learned_potential": {"lattice_angstrom": [[9.228, 5.328, 0.0], [-9.228, 5.328, 0.0], [0.0, 0.0, 46.145]], "sites_fractional": [["Si", 0.0034, 0.4999, 0.5935], ["Si", 0.167, 0.8336, 0.5939], ["Si", 0.0018, 0.0028, 0.5956], ["Si", 0.1663, 0.3368, 0.5957], ["Si", 0.3349, 0.6682, 0.5934], ["Si", 0.3335, 0.163, 0.5932], ["Si", 0.4979, 0.4984, 0.5952], ["Si", 0.6694, 0.8357, 0.5932], ["Si", 0.5026, 0.0003, 0.5941], ["Si", 0.6644, 0.3326, 0.5944], ["Si", 0.8297, 0.6685, 0.5939], ["Si", 0.8337, 0.1677, 0.5943], ["C", 0.1678, 0.668, 0.58], ["C", 0.334, 0.9974, 0.5801], ["C", 0.1672, 0.1688, 0.5817], ["C", 0.3326, 0.5, 0.5808], ["C", 0.5017, 0.8341, 0.58], ["C", 0.4991, 0.3326, 0.5802], ["C", 0.664, 0.6658, 0.5804], ["C", 0.8366, 0.0023, 0.5805], ["C", 0.6675, 0.1677, 0.5803], ["C", 0.8339, 0.5011, 0.5815], ["C", 0.9999, 0.8353, 0.5808], ["C", 0.0004, 0.3331, 0.5803], ["Si", 0.1669, 0.667, 0.5392], ["Si", 0.3335, 0.9993, 0.5393], ["Si", 0.1664, 0.1672, 0.54], ["Si", 0.333, 0.4996, 0.5397], ["Si", 0.5002, 0.8335, 0.5393], ["Si", 0.4998, 0.3333, 0.5395], ["Si", 0.6659, 0.6662, 0.5394], ["Si", 0.8343, 0.0006, 0.5396], ["Si", 0.6667, 0.1669, 0.5395], ["Si", 0.8333, 0.5001, 0.5398], ["Si", 0.9999, 0.834, 0.5396], ["Si", 0.0001, 0.3332, 0.5395], ["C", 0.1667, 0.5, 0.5258], ["C", 0.3333, 0.8333, 0.5258], ["C", 0.1667, 1.0, 0.5258], ["C", 0.3333, 0.3333, 0.5258], ["C", 0.5, 0.6667, 0.5258], ["C", 0.5, 0.1667, 0.5258], ["C", 0.6667, 0.5, 0.5258], ["C", 0.8333, 0.8333, 0.5258], ["C", 0.6667, 1.0, 0.5258], ["C", 0.8333, 0.3333, 0.5258], ["C", 0.0, 0.6667, 0.5258], ["C", 0.0, 0.1667, 0.5258], ["Si", 0.1667, 0.5, 0.4847], ["Si", 0.3333, 0.8333, 0.4847], ["Si", 0.1667, 1.0, 0.4847], ["Si", 0.3333, 0.3333, 0.4847], ["Si", 0.5, 0.6667, 0.4847], ["Si", 0.5, 0.1667, 0.4847], ["Si", 0.6667, 0.5, 0.4847], ["Si", 0.8333, 0.8333, 0.4847], ["Si", 0.6667, 1.0, 0.4847], ["Si", 0.8333, 0.3333, 0.4847], ["Si", 0.0, 0.6667, 0.4847], ["Si", 0.0, 0.1667, 0.4847], ["C", 0.1667, 0.6667, 0.4711], ["C", 0.3333, 0.0, 0.4711], ["C", 0.1667, 0.1667, 0.4711], ["C", 0.3333, 0.5, 0.4711], ["C", 0.5, 0.8333, 0.4711], ["C", 0.5, 0.3333, 0.4711], ["C", 0.6667, 0.6667, 0.4711], ["C", 0.8333, 0.0, 0.4711], ["C", 0.6667, 0.1667, 0.4711], ["C", 0.8333, 0.5, 0.4711], ["C", 0.0, 0.8333, 0.4711], ["C", 0.0, 0.3333, 0.4711], ["Si", 0.1667, 0.6667, 0.4302], ["Si", 0.3333, 0.0, 0.4302], ["Si", 0.1667, 0.1667, 0.4302], ["Si", 0.3333, 0.5, 0.4302], ["Si", 0.5, 0.8333, 0.4302], ["Si", 0.5, 0.3333, 0.4302], ["Si", 0.6667, 0.6667, 0.4302], ["Si", 0.8333, 0.0, 0.4302], ["Si", 0.6667, 0.1667, 0.4302], ["Si", 0.8333, 0.5, 0.4302], ["Si", 0.0, 0.8333, 0.4302], ["Si", 0.0, 0.3333, 0.4302], ["C", 1.0, 0.5, 0.4167], ["C", 0.1667, 0.8333, 0.4167], ["C", 0.0, 0.0, 0.4167], ["C", 0.1667, 0.3333, 0.4167], ["C", 0.3333, 0.6667, 0.4167], ["C", 0.3333, 0.1667, 0.4167], ["C", 0.5, 0.5, 0.4167], ["C", 0.6667, 0.8333, 0.4167], ["C", 0.5, 1.0, 0.4167], ["C", 0.6667, 0.3333, 0.4167], ["C", 0.8333, 0.6667, 0.4167], ["C", 0.8333, 0.1667, 0.4167], ["Si", 1.0, 0.5, 0.3756], ["Si", 0.1667, 0.8333, 0.3756], ["Si", 0.0, 0.0, 0.3756], ["Si", 0.1667, 0.3333, 0.3756], ["Si", 0.3333, 0.6667, 0.3756], ["Si", 0.3333, 0.1667, 0.3756], ["Si", 0.5, 0.5, 0.3756], ["Si", 0.6667, 0.8333, 0.3756], ["Si", 0.5, 1.0, 0.3756], ["Si", 0.6667, 0.3333, 0.3756], ["Si", 0.8333, 0.6667, 0.3756], ["Si", 0.8333, 0.1667, 0.3756], ["C", 0.1667, 0.6667, 0.3619], ["C", 0.3333, 0.0, 0.3619], ["C", 0.1667, 0.1667, 0.3619], ["C", 0.3333, 0.5, 0.3619], ["C", 0.5, 0.8333, 0.3619], ["C", 0.5, 0.3333, 0.3619], ["C", 0.6667, 0.6667, 0.3619], ["C", 0.8333, 0.0, 0.3619], ["C", 0.6667, 0.1667, 0.3619], ["C", 0.8333, 0.5, 0.3619], ["C", 0.0, 0.8333, 0.3619], ["C", 0.0, 0.3333, 0.3619], ["H", 0.1667, 0.6667, 0.3388], ["H", 0.3333, 0.0, 0.3388], ["H", 0.1667, 0.1667, 0.3388], ["H", 0.3333, 0.5, 0.3388], ["H", 0.5, 0.8333, 0.3388], ["H", 0.5, 0.3333, 0.3388], ["H", 0.6667, 0.6667, 0.3388], ["H", 0.8333, 0.0, 0.3388], ["H", 0.6667, 0.1667, 0.3388], ["H", 0.8333, 0.5, 0.3388], ["H", 0.0, 0.8333, 0.3388], ["H", 0.0, 0.3333, 0.3388], ["Si", 0.0013, 0.5036, 0.9997], ["Si", 0.1677, 0.839, 0.0002], ["Si", 0.0023, 0.005, 0.0001], ["Si", 0.1638, 0.3355, 0.0005], ["Si", 0.3314, 0.668, 0.0002], ["Si", 0.3371, 0.1744, 0.9995], ["Si", 0.5023, 0.5059, 0.9997], ["Si", 0.6632, 0.8375, 0.0008], ["Si", 0.5, 0.0054, 0.0], ["Si", 0.6675, 0.338, 0.9991], ["Si", 0.8334, 0.6727, 0.9988], ["Si", 0.8322, 0.1683, 0.9992], ["C", 0.1669, 0.6708, 0.0135], ["C", 0.3331, 0.0058, 0.0134], ["C", 0.1685, 0.1712, 0.0133], ["C", 0.3325, 0.5021, 0.0132], ["C", 0.4965, 0.8354, 0.014], ["C", 0.5013, 0.3383, 0.0136], ["C", 0.6679, 0.6717, 0.0135], ["C", 0.8338, 0.0024, 0.0134], ["C", 0.6676, 0.1711, 0.0132], ["C", 0.8349, 0.5055, 0.0125], ["C", 0.0002, 0.8372, 0.0134], ["C", 0.9985, 0.3361, 0.0136], ["Si", 0.1668, 0.6675, 0.0545], ["Si", 0.3333, 0.0012, 0.0544], ["Si", 0.1672, 0.1675, 0.0545], ["Si", 0.3333, 0.5003, 0.0544], ["Si", 0.4991, 0.8335, 0.0547], ["Si", 0.5001, 0.3339, 0.0543], ["Si", 0.6672, 0.6674, 0.0544], ["Si", 0.8335, 0.0003, 0.0544], ["Si", 0.667, 0.1676, 0.0541], ["Si", 0.8335, 0.5009, 0.054], ["Si", 0.9997, 0.8338, 0.0544], ["Si", 0.9994, 0.3337, 0.0545], ["C", 0.1667, 0.5, 0.0681], ["C", 0.3333, 0.8333, 0.0681], ["C", 0.1667, 1.0, 0.0681], ["C", 0.3333, 0.3333, 0.0681], ["C", 0.5, 0.6667, 0.0681], ["C", 0.5, 0.1667, 0.0681], ["C", 0.6667, 0.5, 0.0681], ["C", 0.8333, 0.8333, 0.0681], ["C", 0.6667, 1.0, 0.0681], ["C", 0.8333, 0.3333, 0.0681], ["C", 0.0, 0.6667, 0.0681], ["C", 0.0, 0.1667, 0.0681], ["Si", 0.1667, 0.5, 0.1091], ["Si", 0.3333, 0.8333, 0.1091], ["Si", 0.1667, 1.0, 0.1091], ["Si", 0.3333, 0.3333, 0.1091], ["Si", 0.5, 0.6667, 0.1091], ["Si", 0.5, 0.1667, 0.1091], ["Si", 0.6667, 0.5, 0.1091], ["Si", 0.8333, 0.8333, 0.1091], ["Si", 0.6667, 1.0, 0.1091], ["Si", 0.8333, 0.3333, 0.1091], ["Si", 0.0, 0.6667, 0.1091], ["Si", 0.0, 0.1667, 0.1091], ["C", 0.1667, 0.6667, 0.1228], ["C", 0.3333, 0.0, 0.1228], ["C", 0.1667, 0.1667, 0.1228], ["C", 0.3333, 0.5, 0.1228], ["C", 0.5, 0.8333, 0.1228], ["C", 0.5, 0.3333, 0.1228], ["C", 0.6667, 0.6667, 0.1228], ["C", 0.8333, 0.0, 0.1228], ["C", 0.6667, 0.1667, 0.1228], ["C", 0.8333, 0.5, 0.1228], ["C", 0.0, 0.8333, 0.1228], ["C", 0.0, 0.3333, 0.1228], ["Si", 0.1667, 0.6667, 0.1637], ["Si", 0.3333, 0.0, 0.1637], ["Si", 0.1667, 0.1667, 0.1637], ["Si", 0.3333, 0.5, 0.1637], ["Si", 0.5, 0.8333, 0.1637], ["Si", 0.5, 0.3333, 0.1637], ["Si", 0.6667, 0.6667, 0.1637], ["Si", 0.8333, 0.0, 0.1637], ["Si", 0.6667, 0.1667, 0.1637], ["Si", 0.8333, 0.5, 0.1637], ["Si", 0.0, 0.8333, 0.1637], ["Si", 0.0, 0.3333, 0.1637], ["C", 1.0, 0.5, 0.1772], ["C", 0.1667, 0.8333, 0.1772], ["C", 0.0, 0.0, 0.1772], ["C", 0.1667, 0.3333, 0.1772], ["C", 0.3333, 0.6667, 0.1772], ["C", 0.3333, 0.1667, 0.1772], ["C", 0.5, 0.5, 0.1772], ["C", 0.6667, 0.8333, 0.1772], ["C", 0.5, 1.0, 0.1772], ["C", 0.6667, 0.3333, 0.1772], ["C", 0.8333, 0.6667, 0.1772], ["C", 0.8333, 0.1667, 0.1772], ["Si", 1.0, 0.5, 0.2183], ["Si", 0.1667, 0.8333, 0.2183], ["Si", 0.0, 0.0, 0.2183], ["Si", 0.1667, 0.3333, 0.2183], ["Si", 0.3333, 0.6667, 0.2183], ["Si", 0.3333, 0.1667, 0.2183], ["Si", 0.5, 0.5, 0.2183], ["Si", 0.6667, 0.8333, 0.2183], ["Si", 0.5, 1.0, 0.2183], ["Si", 0.6667, 0.3333, 0.2183], ["Si", 0.8333, 0.6667, 0.2183], ["Si", 0.8333, 0.1667, 0.2183], ["C", 0.1667, 0.6667, 0.2319], ["C", 0.3333, 0.0, 0.2319], ["C", 0.1667, 0.1667, 0.2319], ["C", 0.3333, 0.5, 0.2319], ["C", 0.5, 0.8333, 0.2319], ["C", 0.5, 0.3333, 0.2319], ["C", 0.6667, 0.6667, 0.2319], ["C", 0.8333, 0.0, 0.2319], ["C", 0.6667, 0.1667, 0.2319], ["C", 0.8333, 0.5, 0.2319], ["C", 0.0, 0.8333, 0.2319], ["C", 0.0, 0.3333, 0.2319], ["H", 0.1667, 0.6667, 0.2551], ["H", 0.3333, 0.0, 0.2551], ["H", 0.1667, 0.1667, 0.2551], ["H", 0.3333, 0.5, 0.2551], ["H", 0.5, 0.8333, 0.2551], ["H", 0.5, 0.3333, 0.2551], ["H", 0.6667, 0.6667, 0.2551], ["H", 0.8333, 0.0, 0.2551], ["H", 0.6667, 0.1667, 0.2551], ["H", 0.8333, 0.5, 0.2551], ["H", 0.0, 0.8333, 0.2551], ["H", 0.0, 0.3333, 0.2551], ["O", 0.0613, 0.8501, 0.9118], ["Sc", 0.9732, 0.4029, 0.7125], ["Sc", 0.9984, 0.4961, 0.8819], ["Sc", 0.9503, 0.1264, 0.9357], ["Sc", 0.4645, 0.3155, 0.6534], ["Nb", 0.8191, 0.5773, 0.7657], ["O", 0.6442, 0.8364, 0.9655], ["Nb", 0.2377, 0.6573, 0.7723], ["O", 0.1611, 0.8434, 0.9644], ["O", 0.7318, 0.8799, 0.8131], ["O", 0.9661, 0.8414, 0.8459], ["Sc", 0.512, 0.8308, 0.6539], ["Sc", 0.2502, 0.5531, 0.8341], ["O", 0.8391, 0.1604, 0.9643], ["O", 0.3198, 0.4361, 0.8559], ["O", 0.834, 0.1711, 0.6298], ["O", 0.3945, 0.7171, 0.862], ["O", 0.8041, 0.4363, 0.7375], ["O", 0.1281, 0.3701, 0.6911], ["O", 0.151, 0.3378, 0.9645], ["Sc", 0.0904, 0.7554, 0.7116], ["O", 0.5119, 0.5132, 0.9645], ["O", 0.2255, 0.8089, 0.7875], ["O", 0.0509, 0.5871, 0.6836], ["O", 0.6348, 0.7469, 0.6798], ["O", 0.8991, 0.2294, 0.74], ["O", 0.9911, 0.8103, 0.6777], ["O", 0.7676, 0.4015, 0.7912], ["O", 0.5496, 0.2934, 0.8978], ["O", 0.3325, 0.1447, 0.6285], ["Nb", 0.5025, 0.682, 0.7104], ["O", 0.8277, 0.6776, 0.6296], ["O", 0.6505, 0.3237, 0.6299], ["Nb", 0.1731, 0.4868, 0.9364], ["O", 0.8387, 0.6855, 0.9628], ["O", 0.0209, 0.5102, 0.629], ["Nb", 0.7968, 0.0572, 0.8336], ["O", 0.8412, 0.9297, 0.9145], ["O", 0.4921, 0.4854, 0.6302], ["O", 0.3226, 0.6572, 0.9635], ["O", 0.4946, 0.0003, 0.9653], ["O", 0.3117, 0.9402, 0.8478], ["O", 0.5891, 0.9891, 0.6839], ["Sc", 0.9843, 0.6581, 0.6494], ["Sc", 0.12, 0.8039, 0.8261], ["Sc", 0.144, 0.2995, 0.8787], ["O", 0.0197, 0.5156, 0.964], ["O", 0.5462, 0.7576, 0.9114], ["Sc", 0.579, 0.7536, 0.776], ["O", 0.6822, 0.6344, 0.7809], ["O", 0.1577, 0.8315, 0.6299], ["O", 0.3478, 0.1918, 0.735], ["O", 0.409, 0.9312, 0.9065], ["O", 0.9255, 0.6573, 0.8037], ["O", 0.545, 0.2336, 0.6822], ["Sc", 0.2748, 0.2931, 0.7139], ["O", 0.8426, 0.2479, 0.684], ["O", 0.4555, 0.4924, 0.7138], ["Sc", 0.6988, 0.7392, 0.9352], ["O", 0.9518, 0.0953, 0.8576], ["Sc", 0.1782, 0.0153, 0.9388], ["Sc", 0.4712, 0.8439, 0.9404], ["O", 0.6772, 0.8437, 0.6286], ["Sc", 0.445, 0.1011, 0.7154], ["Sc", 0.8299, 0.8464, 0.6592], ["Sc", 0.6663, 0.1735, 0.6576], ["Nb", 0.4367, 0.9074, 0.8688], ["Sc", 0.9891, 0.1978, 0.6611], ["O", 0.3961, 0.6728, 0.8016], ["O", 0.1178, 0.6029, 0.7392], ["Sc", 0.1908, 0.5284, 0.659], ["O", 0.651, 0.5851, 0.8558], ["O", 0.0977, 0.6329, 0.8465], ["Sc", 0.5202, 0.3593, 0.9406], ["O", 0.0491, 0.3835, 0.8531], ["O", 0.8061, 0.4181, 0.8562], ["O", 0.3423, 0.1833, 0.963], ["O", 0.6001, 0.0928, 0.7407], ["O", 0.3009, 0.4673, 0.9116], ["O", 0.9492, 0.7329, 0.7445], ["O", 0.0047, 0.0074, 0.6321], ["Sc", 0.7507, 0.0501, 0.7132], ["O", 0.5134, 0.9977, 0.6295], ["O", 0.6606, 0.3444, 0.964], ["Sc", 0.9245, 0.4406, 0.8195], ["Sc", 0.0021, 0.6759, 0.9381], ["O", 0.6607, 0.8372, 0.7359], ["Sc", 0.9838, 0.9432, 0.8852], ["Sc", 0.785, 0.7129, 0.8239], ["O", 0.3377, 0.6728, 0.629], ["Sc", 0.7539, 0.2485, 0.7626], ["O", 0.1132, 0.4983, 0.7964], ["O", 0.8909, 0.0205, 0.6852], ["O", 0.017, 0.3322, 0.9117], ["O", 0.2616, 0.9333, 0.6967], ["O", 0.1555, 0.3468, 0.6314], ["O", 0.3621, 0.683, 0.6856], ["Nb", 0.6909, 0.4616, 0.8823], ["O", 0.6114, 0.5491, 0.9112], ["O", 0.4017, 0.6852, 0.748], ["O", 0.2606, 0.2018, 0.6767], ["O", 0.8297, 0.2019, 0.8081], ["Sc", 0.4752, 0.5916, 0.8837], ["O", 0.6387, 0.0301, 0.8563], ["O", 0.143, 0.6214, 0.9144], ["Sc", 0.185, 0.9981, 0.661], ["O", 0.1273, 0.1326, 0.9067], ["O", 0.0211, 0.0204, 0.9642], ["O", 0.8578, 0.538, 0.9065]]}, "structure_after_r2scan": {"lattice_angstrom": [[9.228, 5.328, 0.0], [-9.228, 5.328, 0.0], [0.0, 0.0, 46.145]], "sites_fractional": [["Si", 0.0021, 0.4984, 0.593], ["Si", 0.165, 0.8317, 0.5935], ["Si", 0.0002, 0.0012, 0.5952], ["Si", 0.165, 0.3352, 0.5953], ["Si", 0.3332, 0.6668, 0.5932], ["Si", 0.3331, 0.1631, 0.5938], ["Si", 0.4964, 0.4967, 0.595], ["Si", 0.6677, 0.8342, 0.5931], ["Si", 0.5008, 0.9989, 0.5939], ["Si", 0.6631, 0.3322, 0.5948], ["Si", 0.8284, 0.6672, 0.5934], ["Si", 0.8323, 0.1663, 0.5941], ["C", 0.1667, 0.6669, 0.5798], ["C", 0.3326, 0.9971, 0.5804], ["C", 0.1666, 0.1676, 0.5817], ["C", 0.3316, 0.4991, 0.5808], ["C", 0.5002, 0.8329, 0.58], ["C", 0.4981, 0.3317, 0.5804], ["C", 0.6627, 0.6647, 0.5803], ["C", 0.8348, 0.0008, 0.5805], ["C", 0.6662, 0.1671, 0.5806], ["C", 0.8328, 0.5001, 0.5814], ["C", 0.9986, 0.834, 0.5807], ["C", 0.999, 0.3316, 0.5801], ["Si", 0.1668, 0.6669, 0.5391], ["Si", 0.3333, 0.9993, 0.5394], ["Si", 0.1664, 0.167, 0.54], ["Si", 0.3329, 0.4994, 0.5397], ["Si", 0.5, 0.8331, 0.5393], ["Si", 0.4995, 0.3329, 0.5396], ["Si", 0.6656, 0.6659, 0.5394], ["Si", 0.834, 0.0003, 0.5395], ["Si", 0.6665, 0.1668, 0.5396], ["Si", 0.8329, 0.4997, 0.5398], ["Si", 0.9997, 0.8338, 0.5396], ["Si", 0.9999, 0.3328, 0.5394], ["C", 0.1667, 0.5, 0.5258], ["C", 0.3333, 0.8333, 0.5258], ["C", 0.1667, 1.0, 0.5258], ["C", 0.3333, 0.3333, 0.5258], ["C", 0.5, 0.6667, 0.5258], ["C", 0.5, 0.1667, 0.5258], ["C", 0.6667, 0.5, 0.5258], ["C", 0.8333, 0.8333, 0.5258], ["C", 0.6667, 1.0, 0.5258], ["C", 0.8333, 0.3333, 0.5258], ["C", 0.0, 0.6667, 0.5258], ["C", 0.0, 0.1667, 0.5258], ["Si", 0.1667, 0.5, 0.4847], ["Si", 0.3333, 0.8333, 0.4847], ["Si", 0.1667, 1.0, 0.4847], ["Si", 0.3333, 0.3333, 0.4847], ["Si", 0.5, 0.6667, 0.4847], ["Si", 0.5, 0.1667, 0.4847], ["Si", 0.6667, 0.5, 0.4847], ["Si", 0.8333, 0.8333, 0.4847], ["Si", 0.6667, 1.0, 0.4847], ["Si", 0.8333, 0.3333, 0.4847], ["Si", 0.0, 0.6667, 0.4847], ["Si", 0.0, 0.1667, 0.4847], ["C", 0.1667, 0.6667, 0.4711], ["C", 0.3333, 0.0, 0.4711], ["C", 0.1667, 0.1667, 0.4711], ["C", 0.3333, 0.5, 0.4711], ["C", 0.5, 0.8333, 0.4711], ["C", 0.5, 0.3333, 0.4711], ["C", 0.6667, 0.6667, 0.4711], ["C", 0.8333, 0.0, 0.4711], ["C", 0.6667, 0.1667, 0.4711], ["C", 0.8333, 0.5, 0.4711], ["C", 0.0, 0.8333, 0.4711], ["C", 0.0, 0.3333, 0.4711], ["Si", 0.1667, 0.6667, 0.4302], ["Si", 0.3333, 0.0, 0.4302], ["Si", 0.1667, 0.1667, 0.4302], ["Si", 0.3333, 0.5, 0.4302], ["Si", 0.5, 0.8333, 0.4302], ["Si", 0.5, 0.3333, 0.4302], ["Si", 0.6667, 0.6667, 0.4302], ["Si", 0.8333, 0.0, 0.4302], ["Si", 0.6667, 0.1667, 0.4302], ["Si", 0.8333, 0.5, 0.4302], ["Si", 0.0, 0.8333, 0.4302], ["Si", 0.0, 0.3333, 0.4302], ["C", 1.0, 0.5, 0.4167], ["C", 0.1667, 0.8333, 0.4167], ["C", 0.0, 0.0, 0.4167], ["C", 0.1667, 0.3333, 0.4167], ["C", 0.3333, 0.6667, 0.4167], ["C", 0.3333, 0.1667, 0.4167], ["C", 0.5, 0.5, 0.4167], ["C", 0.6667, 0.8333, 0.4167], ["C", 0.5, 1.0, 0.4167], ["C", 0.6667, 0.3333, 0.4167], ["C", 0.8333, 0.6667, 0.4167], ["C", 0.8333, 0.1667, 0.4167], ["Si", 1.0, 0.5, 0.3756], ["Si", 0.1667, 0.8333, 0.3756], ["Si", 0.0, 0.0, 0.3756], ["Si", 0.1667, 0.3333, 0.3756], ["Si", 0.3333, 0.6667, 0.3756], ["Si", 0.3333, 0.1667, 0.3756], ["Si", 0.5, 0.5, 0.3756], ["Si", 0.6667, 0.8333, 0.3756], ["Si", 0.5, 1.0, 0.3756], ["Si", 0.6667, 0.3333, 0.3756], ["Si", 0.8333, 0.6667, 0.3756], ["Si", 0.8333, 0.1667, 0.3756], ["C", 0.1667, 0.6667, 0.3619], ["C", 0.3333, 0.0, 0.3619], ["C", 0.1667, 0.1667, 0.3619], ["C", 0.3333, 0.5, 0.3619], ["C", 0.5, 0.8333, 0.3619], ["C", 0.5, 0.3333, 0.3619], ["C", 0.6667, 0.6667, 0.3619], ["C", 0.8333, 0.0, 0.3619], ["C", 0.6667, 0.1667, 0.3619], ["C", 0.8333, 0.5, 0.3619], ["C", 0.0, 0.8333, 0.3619], ["C", 0.0, 0.3333, 0.3619], ["H", 0.1667, 0.6667, 0.3388], ["H", 0.3333, 0.0, 0.3388], ["H", 0.1667, 0.1667, 0.3388], ["H", 0.3333, 0.5, 0.3388], ["H", 0.5, 0.8333, 0.3388], ["H", 0.5, 0.3333, 0.3388], ["H", 0.6667, 0.6667, 0.3388], ["H", 0.8333, 0.0, 0.3388], ["H", 0.6667, 0.1667, 0.3388], ["H", 0.8333, 0.5, 0.3388], ["H", 0.0, 0.8333, 0.3388], ["H", 0.0, 0.3333, 0.3388], ["Si", 0.0019, 0.4985, 0.9998], ["Si", 0.1674, 0.8338, 0.0005], ["Si", 0.002, 0.0005, 0.0005], ["Si", 0.1644, 0.3311, 0.0012], ["Si", 0.3314, 0.6633, 0.0002], ["Si", 0.3365, 0.1695, 0.9997], ["Si", 0.5033, 0.5022, 0.9996], ["Si", 0.6642, 0.834, 0.0008], ["Si", 0.4994, 0.0006, 0.9997], ["Si", 0.668, 0.3335, 0.9991], ["Si", 0.8347, 0.6683, 0.9989], ["Si", 0.8327, 0.1641, 0.9991], ["C", 0.1673, 0.6666, 0.0134], ["C", 0.3333, 0.0016, 0.0133], ["C", 0.1684, 0.167, 0.0135], ["C", 0.3337, 0.4986, 0.0132], ["C", 0.4971, 0.8317, 0.0137], ["C", 0.5016, 0.3347, 0.0134], ["C", 0.6686, 0.6684, 0.0133], ["C", 0.834, 0.9989, 0.0134], ["C", 0.6676, 0.1668, 0.0129], ["C", 0.8354, 0.5012, 0.0124], ["C", 0.0004, 0.8334, 0.0135], ["C", 0.9985, 0.3319, 0.0137], ["Si", 0.1669, 0.6667, 0.0545], ["Si", 0.3333, 0.0005, 0.0544], ["Si", 0.1672, 0.1667, 0.0546], ["Si", 0.3336, 0.4998, 0.0545], ["Si", 0.499, 0.8328, 0.0546], ["Si", 0.5001, 0.3333, 0.0543], ["Si", 0.6673, 0.6669, 0.0543], ["Si", 0.8334, 0.9997, 0.0544], ["Si", 0.667, 0.1668, 0.054], ["Si", 0.8337, 0.5001, 0.054], ["Si", 0.9996, 0.8331, 0.0545], ["Si", 0.9991, 0.3329, 0.0545], ["C", 0.1667, 0.5, 0.0681], ["C", 0.3333, 0.8333, 0.0681], ["C", 0.1667, 1.0, 0.0681], ["C", 0.3333, 0.3333, 0.0681], ["C", 0.5, 0.6667, 0.0681], ["C", 0.5, 0.1667, 0.0681], ["C", 0.6667, 0.5, 0.0681], ["C", 0.8333, 0.8333, 0.0681], ["C", 0.6667, 1.0, 0.0681], ["C", 0.8333, 0.3333, 0.0681], ["C", 0.0, 0.6667, 0.0681], ["C", 0.0, 0.1667, 0.0681], ["Si", 0.1667, 0.5, 0.1091], ["Si", 0.3333, 0.8333, 0.1091], ["Si", 0.1667, 1.0, 0.1091], ["Si", 0.3333, 0.3333, 0.1091], ["Si", 0.5, 0.6667, 0.1091], ["Si", 0.5, 0.1667, 0.1091], ["Si", 0.6667, 0.5, 0.1091], ["Si", 0.8333, 0.8333, 0.1091], ["Si", 0.6667, 1.0, 0.1091], ["Si", 0.8333, 0.3333, 0.1091], ["Si", 0.0, 0.6667, 0.1091], ["Si", 0.0, 0.1667, 0.1091], ["C", 0.1667, 0.6667, 0.1228], ["C", 0.3333, 0.0, 0.1228], ["C", 0.1667, 0.1667, 0.1228], ["C", 0.3333, 0.5, 0.1228], ["C", 0.5, 0.8333, 0.1228], ["C", 0.5, 0.3333, 0.1228], ["C", 0.6667, 0.6667, 0.1228], ["C", 0.8333, 0.0, 0.1228], ["C", 0.6667, 0.1667, 0.1228], ["C", 0.8333, 0.5, 0.1228], ["C", 0.0, 0.8333, 0.1228], ["C", 0.0, 0.3333, 0.1228], ["Si", 0.1667, 0.6667, 0.1637], ["Si", 0.3333, 0.0, 0.1637], ["Si", 0.1667, 0.1667, 0.1637], ["Si", 0.3333, 0.5, 0.1637], ["Si", 0.5, 0.8333, 0.1637], ["Si", 0.5, 0.3333, 0.1637], ["Si", 0.6667, 0.6667, 0.1637], ["Si", 0.8333, 0.0, 0.1637], ["Si", 0.6667, 0.1667, 0.1637], ["Si", 0.8333, 0.5, 0.1637], ["Si", 0.0, 0.8333, 0.1637], ["Si", 0.0, 0.3333, 0.1637], ["C", 1.0, 0.5, 0.1772], ["C", 0.1667, 0.8333, 0.1772], ["C", 0.0, 0.0, 0.1772], ["C", 0.1667, 0.3333, 0.1772], ["C", 0.3333, 0.6667, 0.1772], ["C", 0.3333, 0.1667, 0.1772], ["C", 0.5, 0.5, 0.1772], ["C", 0.6667, 0.8333, 0.1772], ["C", 0.5, 1.0, 0.1772], ["C", 0.6667, 0.3333, 0.1772], ["C", 0.8333, 0.6667, 0.1772], ["C", 0.8333, 0.1667, 0.1772], ["Si", 1.0, 0.5, 0.2183], ["Si", 0.1667, 0.8333, 0.2183], ["Si", 0.0, 0.0, 0.2183], ["Si", 0.1667, 0.3333, 0.2183], ["Si", 0.3333, 0.6667, 0.2183], ["Si", 0.3333, 0.1667, 0.2183], ["Si", 0.5, 0.5, 0.2183], ["Si", 0.6667, 0.8333, 0.2183], ["Si", 0.5, 1.0, 0.2183], ["Si", 0.6667, 0.3333, 0.2183], ["Si", 0.8333, 0.6667, 0.2183], ["Si", 0.8333, 0.1667, 0.2183], ["C", 0.1667, 0.6667, 0.2319], ["C", 0.3333, 0.0, 0.2319], ["C", 0.1667, 0.1667, 0.2319], ["C", 0.3333, 0.5, 0.2319], ["C", 0.5, 0.8333, 0.2319], ["C", 0.5, 0.3333, 0.2319], ["C", 0.6667, 0.6667, 0.2319], ["C", 0.8333, 0.0, 0.2319], ["C", 0.6667, 0.1667, 0.2319], ["C", 0.8333, 0.5, 0.2319], ["C", 0.0, 0.8333, 0.2319], ["C", 0.0, 0.3333, 0.2319], ["H", 0.1667, 0.6667, 0.2551], ["H", 0.3333, 0.0, 0.2551], ["H", 0.1667, 0.1667, 0.2551], ["H", 0.3333, 0.5, 0.2551], ["H", 0.5, 0.8333, 0.2551], ["H", 0.5, 0.3333, 0.2551], ["H", 0.6667, 0.6667, 0.2551], ["H", 0.8333, 0.0, 0.2551], ["H", 0.6667, 0.1667, 0.2551], ["H", 0.8333, 0.5, 0.2551], ["H", 0.0, 0.8333, 0.2551], ["H", 0.0, 0.3333, 0.2551], ["O", 0.0668, 0.8369, 0.9122], ["Sc", 0.9657, 0.3872, 0.7119], ["Sc", 0.9997, 0.477, 0.8821], ["Sc", 0.9407, 0.1047, 0.9355], ["Sc", 0.4548, 0.3204, 0.6559], ["Nb", 0.8253, 0.5579, 0.7652], ["O", 0.6483, 0.8317, 0.9652], ["Nb", 0.2339, 0.6157, 0.7712], ["O", 0.159, 0.8331, 0.9647], ["O", 0.7363, 0.8501, 0.8122], ["O", 0.9673, 0.8122, 0.8467], ["Sc", 0.5078, 0.8271, 0.6537], ["Sc", 0.2532, 0.5256, 0.8338], ["O", 0.8398, 0.1532, 0.9641], ["O", 0.3216, 0.4106, 0.8566], ["O", 0.8328, 0.1678, 0.6297], ["O", 0.389, 0.688, 0.8623], ["O", 0.8014, 0.4145, 0.7374], ["O", 0.1222, 0.3618, 0.6904], ["O", 0.1549, 0.3312, 0.9652], ["Sc", 0.0907, 0.7464, 0.7103], ["O", 0.5165, 0.5095, 0.9641], ["O", 0.2317, 0.771, 0.7874], ["O", 0.0448, 0.5771, 0.6833], ["O", 0.6329, 0.7437, 0.6799], ["O", 0.8954, 0.2098, 0.739], ["O", 0.9893, 0.8032, 0.6776], ["O", 0.7813, 0.3846, 0.7914], ["O", 0.5477, 0.276, 0.8983], ["O", 0.3327, 0.1477, 0.6292], ["Nb", 0.4906, 0.6509, 0.7077], ["O", 0.8261, 0.6756, 0.6293], ["O", 0.6506, 0.3258, 0.6303], ["Nb", 0.1736, 0.4732, 0.9368], ["O", 0.8408, 0.6764, 0.9628], ["O", 0.0195, 0.5071, 0.6286], ["Nb", 0.7982, 0.0264, 0.8326], ["O", 0.8376, 0.9066, 0.9143], ["O", 0.488, 0.483, 0.6301], ["O", 0.3229, 0.6489, 0.9633], ["O", 0.4912, 0.991, 0.9649], ["O", 0.3153, 0.9132, 0.8472], ["O", 0.5822, 0.9855, 0.6832], ["Sc", 0.9784, 0.6505, 0.649], ["Sc", 0.1229, 0.7787, 0.8254], ["Sc", 0.1456, 0.2794, 0.88], ["O", 0.0212, 0.5057, 0.9639], ["O", 0.5423, 0.737, 0.9118], ["Sc", 0.57, 0.7091, 0.7744], ["O", 0.6794, 0.5996, 0.7799], ["O", 0.1523, 0.8252, 0.6296], ["O", 0.3418, 0.1869, 0.7339], ["O", 0.4152, 0.9149, 0.9058], ["O", 0.933, 0.6471, 0.8021], ["O", 0.5359, 0.2261, 0.6817], ["Sc", 0.2629, 0.284, 0.7127], ["O", 0.835, 0.2361, 0.6838], ["O", 0.4516, 0.462, 0.6998], ["Sc", 0.6926, 0.717, 0.9366], ["O", 0.9531, 0.0699, 0.8567], ["Sc", 0.1762, 0.0034, 0.9398], ["Sc", 0.4761, 0.8347, 0.9409], ["O", 0.6735, 0.8405, 0.6286], ["Sc", 0.4418, 0.0957, 0.715], ["Sc", 0.8266, 0.8396, 0.6582], ["Sc", 0.6608, 0.1708, 0.6567], ["Nb", 0.4387, 0.881, 0.8686], ["Sc", 0.9874, 0.1875, 0.6602], ["O", 0.3981, 0.645, 0.801], ["O", 0.1161, 0.5838, 0.7387], ["Sc", 0.1842, 0.5197, 0.6576], ["O", 0.6522, 0.562, 0.8558], ["O", 0.0956, 0.6041, 0.8451], ["Sc", 0.519, 0.3475, 0.9409], ["O", 0.0514, 0.3599, 0.8537], ["O", 0.8054, 0.3925, 0.8568], ["O", 0.3402, 0.1752, 0.9631], ["O", 0.5951, 0.0815, 0.7402], ["O", 0.3, 0.4479, 0.9123], ["O", 0.9457, 0.714, 0.7431], ["O", 0.0007, 0.0033, 0.6318], ["Sc", 0.7422, 0.0366, 0.7116], ["O", 0.5101, 0.9942, 0.6294], ["O", 0.662, 0.3379, 0.9639], ["Sc", 0.9269, 0.408, 0.8205], ["Sc", 0.0033, 0.6628, 0.9382], ["O", 0.6318, 0.8073, 0.7357], ["Sc", 0.9824, 0.9204, 0.8856], ["Sc", 0.7891, 0.6883, 0.8238], ["O", 0.3342, 0.6704, 0.6291], ["Sc", 0.7533, 0.2255, 0.7629], ["O", 0.1121, 0.4614, 0.7959], ["O", 0.8838, 0.0107, 0.6847], ["O", 0.0178, 0.3161, 0.9122], ["O", 0.261, 0.9255, 0.6959], ["O", 0.1536, 0.343, 0.6311], ["O", 0.3567, 0.6732, 0.6859], ["Nb", 0.6916, 0.4409, 0.8823], ["O", 0.6144, 0.5323, 0.9112], ["O", 0.3823, 0.5954, 0.7471], ["O", 0.2367, 0.1862, 0.6763], ["O", 0.8305, 0.1727, 0.8076], ["Sc", 0.4741, 0.5694, 0.8845], ["O", 0.639, 0.9958, 0.8553], ["O", 0.143, 0.6056, 0.9138], ["Sc", 0.1841, 0.9909, 0.6601], ["O", 0.1215, 0.1127, 0.9074], ["O", 0.0187, 0.0106, 0.9644], ["O", 0.861, 0.525, 0.9059]]}, "definitions": "The barrier for holes is the channel's valence edge less the insulator's, and that for electrons is the insulator's conduction edge less the channel's. By our own rule, the glass's valence edge passes over one filled level for every 20 anions, which in oxides usually puts it 0.2 to 0.7 eV under the highest, and with nitrogen can put it further. Its conduction edge passes over up to as many empty levels that are spread over fewer than ten atoms.", "run_times": ["r²SCAN and HSE06 on the channel's crystal (8 atoms): 8 s on 16 vCPUs (Intel Xeon).", "melt, quench and vibrations of the glass with PET-MAD, 6 runs (108 atoms): 2,754 to 2,903 s each on 4 vCPUs (AMD EPYC).", "r²SCAN relaxation of the glass in the DFT code, 6 runs (108 atoms): 147 to 1,071 s each on 16 vCPUs (AMD EPYC, Intel Xeon).", "levels of the glass in the DFT code, once with HSE06 and twice with dielectric-dependent PBE0, 6 runs (108 atoms): 247 to 573 s each on 16 vCPUs (AMD EPYC, Intel Xeon).", "melt and quench of the insulator on the channel with PET-MAD, 10 runs (277 atoms): 581 to 1,814 s each on 16 vCPUs (AMD EPYC, Intel Xeon).", "r²SCAN relaxation of the stack in the DFT code, 10 runs (373 atoms): 187 to 442 s each on 16 vCPUs (Intel Xeon)."]}